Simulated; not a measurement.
{"formula": "K2Mg3H8", "space_group": "C2/m", "property": "refractive index and optical absorption", "method": {"name": "r²SCAN by independent particles, moved to HSE06's gap, without excitons, local fields, phonons or spin–orbit coupling", "program": "dft", "known_error": "In our tests on 54 crystals with direct gaps over 1.2 eV, it missed the refractive index measured below the gap by 3% on average, while Abbe numbers were about a quarter too high, and absorption near the edge was often only half the measured."}, "notes": ["Coordinates of k are in the reciprocal axes of the conventional cell.", "The remaining notes are on the crystal's structure and ground state.", "The gap in r²SCAN is typically 20 to 30% too narrow, by our tests."], "values": {"refractive_index_at_long_wavelengths": 1.68, "electronic_permittivity": 2.83, "refractive_index_at_589_nm": 1.72, "refractive_index_at_589_nm_by_polarisation": {"nearly perpendicular to the bc plane": 1.7, "at 8° from c": 1.72, "along b": 1.75}, "birefringence_at_long_wavelengths": 0.045, "birefringence_at_589_nm": 0.053, "abbe_number": 24, "onset_of_direct_absorption_at_1_per_μm_eV": 5.11, "onset_above_band_gap_eV": 0.69, "onset_of_direct_absorption_at_10_per_μm_eV": 5.51, "direct_absorption_at_589_nm_per_μm": 0, "efficiency_of_an_ideal_solar_cell_0.5_μm_thick_by_direct_absorption_percent": 0.0}, "structure": {"cell": {"a": 12.37, "b": 6.227, "c": 5.202, "beta": 110.1}, "sites": [["K", "4i", 0.2804, 0, 0.8356], ["Mg", "2a", 0, 0, 0], ["Mg", "4h", 0, 0.2593, 0.5], ["H", "4i", 0.0876, 0, 0.4069], ["H", "4i", 0.3996, 0, 0.5153], ["H", "8j", 0.0871, 0.2112, 0.8808]], "relaxed_in": "r²SCAN", "starting_structure": "a calculated one from the Alexandria database"}, "ground_state": {"method": "r²SCAN", "program": "dft", "energy_above_hull_meV_per_atom": 34, "magnetic_order": "none"}, "notes_on_the_results": {"notes": ["Every transition is moved up by 0.61 eV, which makes the least direct gap 4.75 eV, as in HSE06. The band gap in HSE06 is 4.41 eV, and without phonons nothing is absorbed between the two.", "The transition across r²SCAN's least direct gap, at a point near k = (0, 0.08, 0), is weak: its Kane energy 2|p|²/m is 0.04 eV, as a mean over polarisations. The first transition at that point whose mean Kane energy is 1 eV or more lies 1.37 eV higher.", "Direct absorption that is under 1 per μm, but can still matter in a thick piece, begins at the least direct gap of 4.75 eV.", "Some polarisation reaches 1 per μm at 4.95 eV, and at 5.17 eV all of them do, a spread of 0.23 eV. The first polarisation lies at 49° from a and the last at 26° from a, 75° apart.", "Up to 12 eV, the mean ε₂, smoothed by 0.1 eV, has a peak of 5.2 at 7.1 eV.", "The onsets share the error of HSE06's gap. In our tests on crystals other than halides to which it gave 4 to 6 eV, HSE06 missed 14 measured band gaps by 0.4 eV on average, nearly always too narrow, and 28 edges of absorption by as much, either way."]}, "run_times": {"this_property": ["HSE06 single point with band energies (13 atoms, 30 k-points, bands at 8 k-points): 6 s on 16 vCPUs (AMD EPYC).", "r²SCAN single point with independent-particle optics (13 atoms, 100 k-points, 69 bands, k·p interpolation between the k-points): 42 s on 4 vCPUs (Intel Xeon).", "r²SCAN single point with independent-particle optics (13 atoms, 100 k-points, 1 k-point for the optics, 24 empty bands): 14 s on 4 vCPUs (Intel Xeon).", "Together these used 5.3 vCPU-minutes."]}}